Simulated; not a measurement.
{"formula": "LiGeBO4", "space_group": "I-4", "property": "electric field gradients and quadrupole couplings", "method": {"name": "r²SCAN", "program": "dft", "known_error": "In our tests on 74 crystals, 83 quadrupole couplings of various elements lay typically 10% from the measured ones, and within 25% four times in five, though small ones can be far off."}, "notes": ["The gradients are for atoms at rest. Vzz is the tensor's principal value of largest size. A coupling is the size of eQVzz/h, for the isotope's tabulated quadrupole moment Q (Stone, IAEA, INDC(NDS)-0833, 2021).", "The remaining notes are on the crystal's structure and ground state.", "The gap in r²SCAN is typically 20 to 30% too narrow, by our tests."], "structure": {"cell": {"a": 4.496, "c": 6.909}, "sites": [["Li", "2a", 0, 0, 0], ["Ge", "2b", 0, 0, 0.5], ["B", "2c", 0, 0.5, 0.25], ["O", "8g", 0.1706, 0.287, 0.3679]], "relaxed_in": "r²SCAN", "starting_structure": "a measured one from the Crystallography Open Database"}, "values": {"sites": {"Li": {"Vzz_1e21_V_per_m2": 0.143, "asymmetry": 0.0, "isotope": "7Li", "quadrupole_coupling_size_MHz": 0.139, "highest_NQR_line_MHz": 0.069}, "Ge": {"Vzz_1e21_V_per_m2": 2.94, "asymmetry": 0.0, "isotope": "73Ge", "quadrupole_coupling_size_MHz": 14.0, "highest_NQR_line_MHz": 2.33}, "B": {"Vzz_1e21_V_per_m2": -0.037, "asymmetry": 0.0, "Vzz_axis": "along c", "isotope": "11B", "quadrupole_coupling_size_MHz": 0.036, "highest_NQR_line_MHz": 0.018}, "O": {"Vzz_1e21_V_per_m2": 10.7, "asymmetry": 0.63, "isotope": "17O", "quadrupole_coupling_size_MHz": 6.62, "highest_NQR_line_MHz": 1.86}}}, "ground_state": {"method": "r²SCAN", "program": "dft", "energy_above_hull_meV_per_atom": 0, "magnetic_order": "none"}, "notes_on_the_results": {"notes": ["By Löwdin's projections, B's p orbital along the axis of Vzz holds 0.61 electrons, and the two across it 0.59 each on average. These counts move charge from anions to cations, so they compare only between sites with like neighbours, and to about 0.03 electron. In our tests an imbalance of under 0.2 electron followed the gradient poorly."]}, "run_times": {"this_property": ["r²SCAN single point with electric field gradients (7 atoms, 576 k-points): 6 s on 4 vCPUs (AMD EPYC).", "r²SCAN single point (7 atoms, 576 k-points): 5 s on 4 vCPUs (AMD EPYC).", "Together these used 44 vCPU-seconds."]}}